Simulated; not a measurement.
{"formula": "PtInF6", "space_group": "P-1", "property": "band gap", "method": {"name": "HSE06, without phonons or spin–orbit coupling", "program": "dft", "known_error": "In our one test on a magnet of a 4d or 5d metal HSE06's gap was about 2 eV wider than the measured one, and in 44 magnetic insulators of 3d metals it missed by 0.7 eV on average."}, "notes": ["Whether the gap is direct is judged in the zone of the magnetic cell, which is twice as large as the crystal's primitive cell and folds its bands.", "Excitations within a partly filled d shell can absorb light far below this gap.", "Spin–orbit coupling, which is left out, may change this gap.", "The remaining notes are on the crystal's structure and ground state.", "The magnetic orders were compared without spin–orbit coupling, which is strong on Pt, and can change which is lowest.", "r²SCAN can choose the wrong magnetic order, or give one to a crystal that really has none."], "values": {"band_gap_eV": 2.81, "gap_type": "direct", "least_direct_gap_eV": 2.81, "band_gap_with_spin_orbit_eV": null, "sizes_of_the_largest_moments_within_atomic_spheres_μB": {"Pt": 0.57}}, "structure": {"cell": {"a": 5.022, "b": 5.111, "c": 5.601, "alpha": 89.51, "beta": 64.25, "gamma": 62.04}, "sites": [["Pt", "1a", 0, 0, 0], ["In", "1g", 0, 0.5, 0.5], ["F", "2i", 0.1462, 0.0969, 0.2463], ["F", "2i", 0.1668, 0.2333, 0.7544], ["F", "2i", 0.4807, 0.4216, 0.2618]], "relaxed_in": "r²SCAN", "starting_structure": "a calculated one from the Alexandria database"}, "ground_state": {"method": "r²SCAN", "program": "dft", "energy_above_hull_meV_per_atom": 71, "band_gap_eV": 1.38, "band_gap_with_spin_orbit_eV": 1.28, "magnetic_order": "antiferromagnetic"}, "notes_on_the_results": {"notes": ["HSE06 with spin–orbit coupling isn't set up here for magnets. The change that the coupling makes in r²SCAN would leave a gap of 2.71 eV, but what it does to this partly filled shell there needn't hold in HSE06."]}, "run_times": {"this_property": ["HSE06 single point (16 atoms, 32 k-points, spin-polarised): 24 s on 16 vCPUs (AMD EPYC)."]}}